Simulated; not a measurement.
{"formula": "Bi2S3", "space_group": "C2/m", "property": "infrared spectrum", "method": {"name": "r²SCAN+rVV10, from the harmonic vibrations at Γ and the Born charges, with the response to a field in r²SCAN", "program": "dft", "known_error": "In our tests of r²SCAN on 200 measured infrared and Raman lines of 41 crystals, half of the frequencies were within 1.6% and nine in ten within 7%, soft ones worst, but no intensity was compared with a measurement."}, "notes": ["By symmetry, the optical modes are 14Ag + 7Bg, seen in Raman spectra alone; and 7Au + 14Bu, seen in infrared spectra alone.", "Only a few kinds of bond are examined in naming a mode's motion, so it may also stretch others.", "The lines are at their harmonic, transverse frequencies. Stability away from Γ wasn't calculated. Intensities are areas, averaged over directions and for a mole of the formula as it's written. A relative one has the largest as 100, and is null where symmetry forbids the line. Brackets give the direction of the field that is absorbed. Only the main shares of the kinetic energy are given.", "The remaining notes are on the crystal's structure and ground state.", "The ground state's two gaps alone don't show whether spin–orbit coupling has inverted the bands.", "Without spin–orbit coupling, the gap in r²SCAN+rVV10 of a compound of Pb, Bi or Po can be far wider than the real one, as it is in PbTe and Bi₂Te₃.", "With spin–orbit coupling a gap in r²SCAN+rVV10 is usually too narrow, unless the bands are inverted, so it needn't be nearer the real one than the gap without."], "caution": "Some of these results are doubtful; see the notes after them.", "values": {"infrared_active_lines": 21, "strongest_line_cm-1": 104, "its_intensity_km_per_mol": 1395, "total_intensity_km_per_mol": 4393, "highest_polar_longitudinal_frequency_cm-1": 290, "lines": [{"frequency_cm-1": 32, "symmetry": "Bu (⊥ b)", "relative_intensity": 0, "raman_active": false, "kinetic_energy": "Bi 91%"}, {"frequency_cm-1": 36, "symmetry": "Au (∥ b)", "relative_intensity": 0, "raman_active": false, "kinetic_energy": "Bi 93%"}, {"frequency_cm-1": 37, "symmetry": "Ag", "relative_intensity": null, "raman_active": true, "kinetic_energy": "Bi 93%"}, {"frequency_cm-1": 39, "symmetry": "Bg", "relative_intensity": null, "raman_active": true, "kinetic_energy": "Bi 92%"}, {"frequency_cm-1": 41, "symmetry": "Au (∥ b)", "relative_intensity": 0, "raman_active": false, "kinetic_energy": "Bi 94%"}, {"frequency_cm-1": 46, "symmetry": "Bg", "relative_intensity": null, "raman_active": true, "kinetic_energy": "Bi 97%"}, {"frequency_cm-1": 48, "symmetry": "Ag", "relative_intensity": null, "raman_active": true, "kinetic_energy": "Bi 94%"}, {"frequency_cm-1": 51, "symmetry": "Bu (⊥ b)", "relative_intensity": 5, "raman_active": false, "kinetic_energy": "Bi 78%, S 22%"}, {"frequency_cm-1": 56, "symmetry": "Bg", "relative_intensity": null, "raman_active": true, "kinetic_energy": "Bi 96%"}, {"frequency_cm-1": 65, "symmetry": "Bu (⊥ b)", "relative_intensity": 12, "raman_active": false, "kinetic_energy": "Bi 80%, S 20%"}, {"frequency_cm-1": 66, "symmetry": "Ag", "relative_intensity": null, "raman_active": true, "kinetic_energy": "Bi 95%"}, {"frequency_cm-1": 76, "symmetry": "Bu (⊥ b)", "relative_intensity": 19, "raman_active": false, "kinetic_energy": "Bi 77%, S 23%"}, {"frequency_cm-1": 77, "symmetry": "Ag", "relative_intensity": null, "raman_active": true, "kinetic_energy": "Bi 83%, S 17%"}, {"frequency_cm-1": 100, "symmetry": "Ag", "relative_intensity": null, "raman_active": true, "kinetic_energy": "Bi 92%"}, {"frequency_cm-1": 104, "symmetry": "Au (∥ b)", "relative_intensity": 100, "raman_active": false, "kinetic_energy": "S 84%, Bi 16%", "motion": "stretches Bi–S"}, {"frequency_cm-1": 105, "symmetry": "Bu (⊥ b)", "relative_intensity": 38, "raman_active": false, "kinetic_energy": "S 85%", "motion": "stretches Bi–S"}, {"frequency_cm-1": 109, "symmetry": "Ag", "relative_intensity": null, "raman_active": true, "kinetic_energy": "Bi 91%"}, {"frequency_cm-1": 120, "symmetry": "Bg", "relative_intensity": null, "raman_active": true, "kinetic_energy": "S 97%", "motion": "stretches Bi–S"}, {"frequency_cm-1": 124, "symmetry": "Bu (⊥ b)", "relative_intensity": 19, "raman_active": false, "kinetic_energy": "S 69%, Bi 31%"}, {"frequency_cm-1": 124, "symmetry": "Au (∥ b)", "relative_intensity": 2, "raman_active": false, "kinetic_energy": "S 97%", "motion": "stretches Bi–S"}, {"frequency_cm-1": 137, "symmetry": "Ag", "relative_intensity": null, "raman_active": true, "kinetic_energy": "S 94%"}, {"frequency_cm-1": 158, "symmetry": "Bu (⊥ b)", "relative_intensity": 17, "raman_active": false, "kinetic_energy": "S 86%", "motion": "stretches Bi–S"}, {"frequency_cm-1": 174, "symmetry": "Bu (⊥ b)", "relative_intensity": 54, "raman_active": false, "kinetic_energy": "S 83%, Bi 17%", "motion": "stretches Bi–S"}, {"frequency_cm-1": 176, "symmetry": "Ag", "relative_intensity": null, "raman_active": true, "kinetic_energy": "S 86%", "motion": "stretches Bi–S"}, {"frequency_cm-1": 191, "symmetry": "Au (∥ b)", "relative_intensity": 5, "raman_active": false, "kinetic_energy": "S 95%", "motion": "stretches Bi–S"}, {"frequency_cm-1": 192, "symmetry": "Bu (⊥ b)", "relative_intensity": 16, "raman_active": false, "kinetic_energy": "S 93%", "motion": "stretches Bi–S"}, {"frequency_cm-1": 203, "symmetry": "Bg", "relative_intensity": null, "raman_active": true, "kinetic_energy": "S 94%", "motion": "stretches Bi–S"}, {"frequency_cm-1": 212, "symmetry": "Bg", "relative_intensity": null, "raman_active": true, "kinetic_energy": "S 98%", "motion": "stretches Bi–S"}, {"frequency_cm-1": 220, "symmetry": "Ag", "relative_intensity": null, "raman_active": true, "kinetic_energy": "S 93%", "motion": "stretches Bi–S"}, {"frequency_cm-1": 220, "symmetry": "Au (∥ b)", "relative_intensity": 0, "raman_active": false, "kinetic_energy": "S 96%", "motion": "stretches Bi–S"}, {"frequency_cm-1": 222, "symmetry": "Au (∥ b)", "relative_intensity": 13, "raman_active": false, "kinetic_energy": "S 97%", "motion": "stretches Bi–S"}, {"frequency_cm-1": 222, "symmetry": "Bu (⊥ b)", "relative_intensity": 6, "raman_active": false, "kinetic_energy": "S 94%", "motion": "stretches Bi–S"}, {"frequency_cm-1": 226, "symmetry": "Ag", "relative_intensity": null, "raman_active": true, "kinetic_energy": "S 93%", "motion": "stretches Bi–S"}, {"frequency_cm-1": 234, "symmetry": "Bg", "relative_intensity": null, "raman_active": true, "kinetic_energy": "S 97%", "motion": "stretches Bi–S"}, {"frequency_cm-1": 242, "symmetry": "Ag", "relative_intensity": null, "raman_active": true, "kinetic_energy": "S 95%", "motion": "stretches Bi–S"}, {"frequency_cm-1": 252, "symmetry": "Bu (⊥ b)", "relative_intensity": 2, "raman_active": false, "kinetic_energy": "S 93%", "motion": "stretches Bi–S"}, {"frequency_cm-1": 258, "symmetry": "Bu (⊥ b)", "relative_intensity": 0, "raman_active": false, "kinetic_energy": "S 96%", "motion": "stretches Bi–S"}, {"frequency_cm-1": 262, "symmetry": "Ag", "relative_intensity": null, "raman_active": true, "kinetic_energy": "S 99%", "motion": "stretches Bi–S"}, {"frequency_cm-1": 266, "symmetry": "Ag", "relative_intensity": null, "raman_active": true, "kinetic_energy": "S 93%"}, {"frequency_cm-1": 271, "symmetry": "Bu (⊥ b)", "relative_intensity": 3, "raman_active": false, "kinetic_energy": "S 96%", "motion": "stretches Bi–S"}, {"frequency_cm-1": 283, "symmetry": "Bu (⊥ b)", "relative_intensity": 2, "raman_active": false, "kinetic_energy": "S 93%", "motion": "stretches Bi–S"}, {"frequency_cm-1": 292, "symmetry": "Ag", "relative_intensity": null, "raman_active": true, "kinetic_energy": "S 92%", "motion": "stretches Bi–S"}]}, "structure": {"cell": {"a": 17.387, "b": 4.026, "c": 11.217, "beta": 95.25}, "sites": [["Bi", "4i", 0.1507, 0, 0.467], ["Bi", "4i", 0.1637, 0, 0.0784], ["Bi", "4i", 0.4804, 0, 0.202], ["S", "2a", 0, 0, 0], ["S", "4i", 0.0321, 0, 0.6459], ["S", "4i", 0.2947, 0, 0.3913], ["S", "4i", 0.3234, 0, 0.0865], ["S", "4i", 0.3633, 0, 0.7447]], "relaxed_in": "r²SCAN+rVV10", "starting_structure": "a calculated one from the Alexandria database"}, "ground_state": {"method": "r²SCAN+rVV10", "program": "dft", "energy_above_hull_meV_per_atom": 32, "magnetic_order": "none"}, "notes_on_the_results": {"notes": ["The Born charges, as means over directions and each element's atoms, are 5.18 for Bi and −3.45 for S. A line's dipole needn't follow from the mean Born charges, since their principal values run from 3.30 to 7.04 for Bi and from −5.72 to −1.51 for S.", "Spin–orbit coupling more than halves the gap in r²SCAN+rVV10, so these values, which leave it out, may be far off.", "The remaining notes are on the crystal's structure and ground state.", "The crystal lies 32 meV per atom above another structure of this formula, a measured one (COD 9003474) in space group Pnma."]}, "run_times": {"this_property": ["r²SCAN+rVV10 finite-difference Γ-point phonons with their ground state (15 atoms, 81 k-points): 3.7 min on 16 vCPUs (AMD EPYC).", "r²SCAN DFPT permittivity and Born charges with their ground state (15 atoms, 81 k-points, 384-point k-mesh for the density and further k-points of its own for the field's response): 2.5 min on 16 vCPUs (AMD EPYC).", "Together these used 99 vCPU-minutes."]}}